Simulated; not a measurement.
{"formula": "Pd6CuAg", "space_group": "P4/mmm", "property": "electric field gradients and quadrupole couplings", "method": {"name": "r²SCAN", "program": "our DFT code", "known_error": "In our tests on 74 crystals, none a known magnet or with a U, 83 quadrupole couplings lay typically 10% from the measured ones, but small ones can be far off, and in four salts with nearly degenerate d orbitals Fe's Mössbauer splittings were mostly 1.6 to 3 times too large."}, "notes": ["The gradients are for atoms at rest. Vzz is the tensor's principal value of largest size. A coupling is the size of eQVzz/h, for the isotope's tabulated quadrupole moment Q (Stone, IAEA, INDC(NDS)-0833, 2021). A site's number counts its element's sites in the structure's order.", "The gradients are those of the magnetic state, whose order, uneven filling of the orbitals or slight distortion can give a site a gradient or an asymmetry that the structure's symmetry forbids. Where it makes a site's atoms differ, the largest is given. An NQR line leaves out the hyperfine field of that order, which would split it."], "caution": "Some of these results are doubtful; see the notes after them.", "values": {"sites": {"Pd1": {"Vzz_1e21_V_per_m2": 1.56, "asymmetry": 0.0, "isotope": "105Pd", "quadrupole_coupling_size_MHz": 25.0, "highest_NQR_line_MHz": 7.49}, "Pd2": {"Vzz_1e21_V_per_m2": 2.56, "asymmetry": 0.0, "isotope": "105Pd", "quadrupole_coupling_size_MHz": 40.9, "highest_NQR_line_MHz": 12.3}, "Pd3": {"Vzz_1e21_V_per_m2": 1.91, "asymmetry": 0.02, "isotope": "105Pd", "quadrupole_coupling_size_MHz": 30.5, "highest_NQR_line_MHz": 9.14}, "Cu": {"Vzz_1e21_V_per_m2": -0.23, "asymmetry": 0.0, "Vzz_axis": "along c", "isotope": "63Cu", "quadrupole_coupling_size_MHz": 1.2, "highest_NQR_line_MHz": 0.601}, "Ag": {"Vzz_1e21_V_per_m2": 0.36, "asymmetry": 0.0}}}, "structure": {"cell": {"a": 3.894, "c": 7.8}, "sites": [["Pd", "1a", 0, 0, 0], ["Pd", "1b", 0, 0, 0.5], ["Pd", "4i", 0, 0.5, 0.2404], ["Cu", "1c", 0.5, 0.5, 0], ["Ag", "1d", 0.5, 0.5, 0.5]], "relaxed_in": "r²SCAN", "starting_structure": "a calculated one from the Alexandria database"}, "ground_state": {"method": "r²SCAN", "program": "our DFT code", "energy_above_hull_meV_per_atom": 7, "magnetic_order": "ferromagnetic", "kind_of_order_is_decided_in_this_method": false}, "notes_on_the_results": {"notes": ["By Löwdin's projections, Cu's d orbitals hold 9.78 electrons, and dxy + dx²−y² − (dxz + dyz)/2 − dz² is 0.00, with z along the axis of Vzz. These counts move charge from anions to cations, so they compare only between sites with like neighbours, and to about 0.03 electron. A positive imbalance makes Vzz more positive, but uneven p orbitals, which aren't counted, often outweigh it.", "The gradient at Pd1, Pd2 and Pd3 is what is left of large parts that cancel. In our repeats of gradients over 0.3 × 10²¹ V/m² that passed our other checks, our DFT code's and VASP's sizes differed by over a quarter at 3 of 36 sites of Pd and 12 of 55 of Pt.", "At Pd1, Pd2, Pd3 and Ag, a coarser mesh of k-points may change the gradient by up to a quarter, or by 0.04 × 10²¹ V/m² where it is small.", "The remaining notes are on the crystal's structure and ground state.", "The magnetic order is undecided, since the lowest states are too close to rank with confidence. DFT often gives a metal weak moments that the real one lacks, so this one's may not be real."]}, "run_times": {"this_property": ["Our DFT code, r²SCAN single point with electric field gradients, 2 runs (8 atoms, spin-polarised): 58 s (1,536 k-points) and 1.7 min (3,388 k-points) on 16 vCPUs (AMD EPYC).", "Our DFT code, r²SCAN single point (8 atoms, 810 k-points, spin-polarised): 1.8 min on 4 vCPUs (AMD EPYC).", "Together these used 49 vCPU-minutes."]}}